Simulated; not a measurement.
{"formula": "Bi11Co2O20", "space_group": "P1", "property": "band gap and magnetic moments under pressure", "method": {"name": "r²SCAN+U (U = 2.3 eV on Co), from cells of slightly less and more volume with the shape and atoms relaxed, at 0 K", "program": "dft", "known_error": "In our tests of r²SCAN on nine mostly stiff crystals without moments, the gap's dE/d ln V was on average 1.0 eV from the measured one and its dE/dP 7 meV per GPa, though a soft crystal's error per GPa can be many times that, and those tests say nothing of a magnet's slopes."}, "notes": ["The slopes leave out spin–orbit coupling, which can change them.", "The remaining notes are on the crystal's structure and ground state.", "In our tests on oxides, the gap in r²SCAN with a U missed measured ones by 0.5 eV on average, and was about as often too wide as too narrow.", "r²SCAN+U can choose the wrong magnetic order, or give one to a crystal that really has none."], "caution": "The crystal's structure or ground state is in some doubt; see the notes after the results.", "structure": {"cell": {"a": 8.599, "b": 8.832, "c": 8.869, "alpha": 109.26, "beta": 108.6, "gamma": 108.86}, "sites": [["Bi", "1a", 0, 0, 0], ["Bi", "1a", 0.001, 0.5574, 0.8665], ["Bi", "1a", 0.2909, 0.1814, 0.5042], ["Bi", "1a", 0.321, 0.3526, 0.9574], ["Bi", "1a", 0.3419, 0.7042, 0.3538], ["Bi", "1a", 0.466, 0.011, 0.1563], ["Bi", "1a", 0.4891, 0.6885, 0.7903], ["Bi", "1a", 0.6467, 0.499, 0.4553], ["Bi", "1a", 0.8137, 0.667, 0.1707], ["Bi", "1a", 0.8443, 0.0574, 0.5354], ["Bi", "1a", 0.9481, 0.3403, 0.2985], ["Co", "1a", 0.1785, 0.875, 0.6562], ["Co", "1a", 0.6375, 0.1008, 0.8112], ["O", "1a", 0.0077, 0.9162, 0.7085], ["O", "1a", 0.0381, 0.0957, 0.2856], ["O", "1a", 0.1365, 0.861, 0.4382], ["O", "1a", 0.1486, 0.2585, 0.6655], ["O", "1a", 0.162, 0.8579, 0.0509], ["O", "1a", 0.1785, 0.6751, 0.6553], ["O", "1a", 0.2599, 0.5769, 0.0152], ["O", "1a", 0.4, 0.471, 0.5408], ["O", "1a", 0.4183, 0.227, 0.2751], ["O", "1a", 0.4157, 0.0787, 0.8014], ["O", "1a", 0.5008, 0.9528, 0.3741], ["O", "1a", 0.528, 0.6014, 0.2966], ["O", "1a", 0.5366, 0.4846, 0.9178], ["O", "1a", 0.5577, 0.8488, 0.6485], ["O", "1a", 0.7544, 0.4567, 0.2574], ["O", "1a", 0.7657, 0.1072, 0.0315], ["O", "1a", 0.7872, 0.2266, 0.4068], ["O", "1a", 0.7868, 0.7397, 0.8993], ["O", "1a", 0.8269, 0.2125, 0.76], ["O", "1a", 0.942, 0.5297, 0.071]], "relaxed_in": "r²SCAN+U (U = 2.3 eV on Co)", "starting_structure": "a calculated one from the Alexandria database"}, "values": {"gap_slope_with_pressure_meV_per_GPa": -119, "gap_slope_with_log_volume_eV": 5.43, "least_direct_gap_slope_with_log_volume_eV": 5.43, "log_moment_slope_with_log_volume": 0.0, "hydrostatic_bulk_modulus_GPa": 45.5}, "ground_state": {"method": "r²SCAN+U", "program": "dft", "energy_above_hull_meV_per_atom": 53, "band_gap_eV": 1.35, "band_gap_with_spin_orbit_eV": 1.36, "magnetic_order": "ferrimagnetic", "kind_of_order_is_decided_in_this_method": false}, "notes_on_the_results": {"notes": ["With 2% less and more volume (steps of 0.02 in ln V), and the shape and atoms relaxed, in the same magnetic order, the pressure changes by +0.98 and −0.84 GPa, which is a bulk modulus of 45.5 GPa. Each 1% of volume changes a by 0.32%, b by 0.27% and c by 0.35%, and the angles too.", "The r²SCAN+U gap changes by −109 meV when squeezed and by +108 meV when stretched, so dE/d ln V is 5.43 eV and dE/dP is −119.4 meV per GPa.", "The gap stays direct, so the least direct gap has nearly the same slope.", "The integral of the spin density's size, which is 0.26 μB per atom, changes by +0.02% when squeezed and by +0.02% when stretched, so d ln m/d ln V is 0.00. The net moment doesn't change.", "The remaining notes are on the crystal's structure and ground state.", "The magnetic order is undecided, since the lowest states are too close to rank with confidence.", "The gap depends on the order: in r²SCAN+U and on the same k-points, another state, with opposed spins and no net moment, has a gap that is 0.08 eV wider."]}, "run_times": {"this_property": ["r²SCAN+U relaxation in a fixed cell, 9 runs (33 atoms, 96 k-points, spin-polarised): from 4.5 min (4 steps) to 17 min (6 steps) on 16 vCPUs, summing to 89 min.", "r²SCAN+U single point with band energies, 3 runs (33 atoms, 96 k-points, bands at 52 k-points, spin-polarised): 3.6 to 5.2 min each on 16 vCPUs (Intel Xeon), summing to 13 min.", "Together these used 27 vCPU-hours."]}}